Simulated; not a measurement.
{"formula": "CoPt", "space_group": "R-3m", "property": "a calculation that gave no result", "of": {"calculation": "magnetocrystalline anisotropy", "settings": {"functional": "r2SCAN", "self-consistent": false}}, "method": {"name": "magnetocrystalline anisotropy, for the crystal as relaxed in r²SCAN", "program": "dft"}, "notes": ["The remaining notes are on the crystal's structure and ground state.", "r²SCAN puts the magnetic metals Cr, Fe and Co too low in energy beside many of their compounds, so one that has been made can seem unstable, most of all where that element is among its competing phases.", "r²SCAN can give a metal moments that are too large, or that the real one lacks, and can choose the wrong order."], "caution": "The crystal's structure or ground state is in some doubt; see the notes after the results.", "structure": {"cell": {"a": 2.68, "c": 25.781}, "sites": [["Co", "6c", 0, 0, 0.1304], ["Pt", "6c", 0, 0, 0.3811]], "relaxed_in": "r²SCAN", "starting_structure": "a calculated one from the Alexandria database"}, "ground_state": {"method": "r²SCAN", "program": "dft", "energy_above_hull_meV_per_atom": 122, "magnetic_order": "ferromagnetic"}, "notes_on_the_results": {"notes": ["The anisotropy is not settled, since the finest k-mesh gives K = 0.56 MJ/m³, but only to within about 0.55. Spin–orbit coupling is added to the collinear state by second variation. In r²SCAN the spin moments within atomic spheres are Co 2.09, Pt 0.24 μB. The net spin moment gives μ₀M = 0.96 T. The finest k-mesh has 21,168 points, with 43 empty bands and a smearing of 0.1 eV.", "The remaining notes are on the crystal's structure and ground state.", "Another structure of this formula, a measured one (COD 1525472) in space group P4/mmm, lies 120 meV per atom below the crystal."]}, "run_times": {"this_calculation": ["r²SCAN single point with force-theorem magnetic anisotropy (4 atoms, 784 k-points, spin-polarised): 75 s on 4 vCPUs (Intel Xeon).", "r²SCAN single point with force-theorem magnetic anisotropy, 2 runs (4 atoms, 784 k-points, spin-polarised): 20 s (6,272-point k-mesh for the non-self-consistent bands) and 1.9 min (21,168-point k-mesh for the non-self-consistent bands) on 16 vCPUs.", "pymatgen, Ewald sums of magnetic dipoles: 1 s on 4 vCPUs (Intel Xeon).", "Together these used 41 vCPU-minutes."]}}